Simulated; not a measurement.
{"material": "amorphous Ta₆₉Ti₃₁ oxide", "family": "optical oxide films and glasses", "design": {"base": "Ta", "second": "Ti", "second_percent": 31, "third": null, "third_percent": 0, "fourth": null, "fourth_percent": 0}, "nominal_atomic_percent": {"O": 70.1, "Ta": 20.63, "Ti": 9.27}, "method": "One cell of this glass, which learned potentials quenched from the melt and DFT then relaxed. One cell's values scatter about the glass's. Springs kept the hot anions from pairing. So fast a quench leaves more disorder than a real glass has, and the composition may really crystallise or unmix. VASP then calculated the cells in r²SCAN+rVV10 at one k-point, without spin. A cell counts as relaxed if no force is over 0.15 eV/Å. A learned potential proposes how the ions follow a strain or a field, and directions in which it slides are pinned. That can leave one cell's modulus a fifth too high. The moduli are Voigt's averages, an upper bound. Neighbours are counted within 1.32 times the cation's usual distance to its three nearest anions, and their means are over the cations. The mean bond length averages each kind of bond's median. The formation energy is from the elements' crystals and molecules, whose runs had their own cutoff and k-meshes, with no correction. The electrons' responses are plain r²SCAN's. The spectrum is of independent electrons on a finer mesh, with the empty bands raised by HSE06's shift. Tauc's line is fitted where α is 30,000 to 200,000 per cm, and no gap is given where it ends well below the cells' lowest transitions. The index is at 633 nm, from ε∞ in a finite field, with that spectrum's dispersion.", "check_against_measurements": {"summary": "Against measurements on dense films and bulk glasses of oxides and oxynitrides, this method's mean error, and its root-mean-square error in a change, were: density 1% low and 5% (45 cases); Young's modulus 18% low and 21% (29 cases); index 1% high and 3% (34 cases); dielectric constant κ 3% low and 37% (76 cases); Tauc gap 13% low and 23% (31 cases, and 1 with no value). Over amorphous materials of all sorts, they were 1% high and 2% for 50 bond lengths, and 1% high and 13% for 53 coordination numbers. No formation energy or thermal conductivity was compared.", "properties": {"density": {"bar": "met", "least_change_taken_as_resolved": "12%"}, "Young's modulus": {"bar": "missed, with an error in a change of 21% (23% among films), against a bar of 11% and 64% for predicting no change", "least_change_taken_as_resolved": "26%"}, "refractive index": {"bar": "missed, with an error in a change of 4.1% among films, against a bar of 3.5% and 19% for predicting no change", "least_change_taken_as_resolved": "7%"}, "dielectric constant κ": {"bar": "missed, with an error in a change of 37% (45% among films), against a bar of 15% and 90% for predicting no change", "least_change_taken_as_resolved": "57%"}, "Tauc gap": {"bar": "missed, with an error in a change of 23%, against a bar of 9% and 39% for predicting no change", "least_change_taken_as_resolved": "26%"}, "mean bond length": {"bar": "missed, with an error in a change of 2.7% among films, against a bar of 2% and 22% for predicting no change", "least_change_taken_as_resolved": "4%"}, "mean coordination number": {"bar": "missed, with an error in a change of 13% (15% among films), against a bar of 10% and 69% for predicting no change", "least_change_taken_as_resolved": "17%"}}}, "atoms_in_the_cell": {"O": 68, "Ta": 20, "Ti": 9}, "density_g_per_cm3": 7.049, "youngs_modulus_gpa": 117.931, "mean_coordination": 6.0, "mean_bond_length_angstrom": 1.98, "formation_energy_ev_per_atom": -3.11, "static_dielectric_constant": 23.283, "refractive_index": 2.256, "tauc_gap_ev": 4.188, "bulk_modulus_gpa": 89.039, "shear_modulus_gpa": 46.094, "electronic_dielectric_constant": 4.85, "hse06_gap_between_levels_at_gamma_ev": 4.289, "failures": [], "structure_from_the_learned_potential": {"cubic_cell_side_angstrom": 10.688, "positions_angstrom": {"O": [[9.481, 5.234, 0.603], [8.381, 3.573, 9.156], [6.098, 5.567, 2.175], [3.048, 2.017, 0.402], [4.084, 10.592, 0.125], [9.3, 0.882, 2.466], [3.102, 8.708, 8.894], [0.152, 1.048, 6.252], [4.027, 5.354, 4.976], [0.178, 3.379, 7.537], [6.823, 8.284, 6.974], [10.489, 8.516, 9.849], [6.868, 0.299, 2.268], [1.36, 6.29, 10.005], [10.211, 5.238, 8.916], [5.155, 1.499, 4.845], [7.456, 8.857, 3.5], [3.043, 4.786, 0.768], [3.284, 8.135, 6.089], [1.246, 6.844, 7.432], [5.586, 8.424, 1.24], [2.863, 10.638, 6.877], [0.048, 3.035, 4.398], [4.999, 0.186, 8.439], [8.617, 10.013, 0.227], [1.882, 1.59, 2.415], [6.491, 4.132, 4.457], [2.177, 4.293, 6.586], [5.113, 6.446, 7.139], [5.507, 7.458, 4.204], [5.1, 3.434, 10.145], [3.24, 6.784, 2.636], [5.941, 5.915, 9.741], [10.56, 3.059, 1.618], [2.585, 8.804, 1.001], [9.823, 10.096, 4.433], [9.826, 7.1, 4.02], [8.225, 7.048, 1.877], [1.487, 6.318, 4.759], [0.194, 7.32, 1.312], [9.376, 8.162, 6.652], [3.835, 6.934, 10.659], [1.104, 5.266, 2.222], [5.024, 3.332, 6.584], [7.832, 1.925, 4.127], [8.294, 2.981, 6.379], [9.969, 5.396, 6.22], [6.377, 1.368, 7.023], [5.19, 2.749, 2.503], [0.949, 0.103, 0.202], [2.806, 3.65, 3.166], [8.809, 4.526, 3.145], [2.792, 1.975, 5.354], [8.42, 7.129, 9.461], [7.887, 10.454, 5.837], [3.746, 0.171, 2.772], [1.014, 3.562, 10.206], [7.575, 5.561, 7.359], [6.415, 1.197, 10.286], [0.835, 8.92, 5.81], [0.444, 10.043, 8.042], [3.562, 2.114, 8.27], [5.976, 8.712, 9.211], [3.29, 5.062, 8.595], [8.586, 10.374, 8.191], [9.481, 1.587, 10.322], [7.946, 2.9, 1.462], [5.259, 9.923, 6.162]], "Ta": [[5.108, 7.959, 5.931], [7.803, 0.968, 0.829], [2.077, 9.048, 7.332], [6.894, 6.907, 8.508], [10.152, 10.343, 9.817], [2.123, 6.82, 1.072], [1.809, 3.331, 1.407], [1.006, 2.633, 5.93], [9.808, 9.999, 6.387], [6.726, 10.211, 7.605], [4.39, 8.74, 10.33], [4.35, 1.201, 6.723], [8.102, 10.582, 3.826], [9.813, 3.537, 10.427], [4.543, 1.67, 9.846], [9.727, 6.074, 2.462], [6.483, 7.482, 2.517], [3.795, 1.882, 3.486], [0.001, 7.036, 5.731], [8.962, 4.294, 7.482]], "Ti": [[10.177, 6.78, 10.18], [4.042, 4.817, 6.681], [2.515, 0.115, 1.242], [1.361, 5.157, 8.204], [2.686, 5.506, 3.756], [4.316, 5.086, 10.101], [6.721, 2.681, 5.49], [6.636, 3.923, 2.657], [9.401, 2.647, 3.082]]}}, "structure_relaxed_by_dft": {"cubic_cell_side_angstrom": 10.657, "positions_angstrom": {"O": [[9.475, 5.233, 0.62], [8.32, 3.548, 9.147], [6.084, 5.535, 2.129], [3.05, 2.026, 0.426], [4.054, 10.567, 0.117], [9.266, 0.885, 2.442], [3.111, 8.669, 8.849], [0.149, 1.045, 6.215], [4.031, 5.458, 5.035], [0.179, 3.353, 7.55], [6.804, 8.244, 6.912], [10.514, 8.484, 9.804], [6.824, 0.319, 2.251], [1.342, 6.242, 9.994], [10.147, 5.209, 8.901], [5.155, 1.478, 4.828], [7.462, 8.833, 3.456], [3.042, 4.791, 0.798], [3.25, 8.097, 6.05], [1.227, 6.819, 7.432], [5.605, 8.406, 1.19], [2.836, 10.599, 6.849], [0.062, 3.04, 4.383], [4.948, 0.168, 8.421], [8.607, 9.958, 0.218], [1.882, 1.605, 2.441], [6.457, 4.134, 4.443], [2.175, 4.284, 6.583], [5.087, 6.455, 7.184], [5.527, 7.422, 4.157], [5.102, 3.427, 10.123], [3.238, 6.76, 2.645], [5.941, 5.935, 9.744], [10.538, 3.035, 1.616], [2.598, 8.775, 0.994], [9.784, 10.064, 4.408], [9.734, 7.085, 4.04], [8.233, 7.014, 1.845], [1.446, 6.267, 4.731], [0.195, 7.332, 1.335], [9.324, 8.135, 6.65], [3.815, 6.923, 10.629], [1.079, 5.244, 2.218], [5.005, 3.344, 6.534], [7.8, 1.963, 4.08], [8.276, 2.924, 6.359], [9.935, 5.36, 6.223], [6.323, 1.372, 7.025], [5.196, 2.729, 2.474], [0.976, 0.11, 0.186], [2.829, 3.655, 3.177], [8.773, 4.506, 3.137], [2.797, 1.976, 5.341], [8.418, 7.11, 9.401], [7.829, 10.443, 5.802], [3.745, 0.151, 2.766], [1.008, 3.563, 10.183], [7.523, 5.51, 7.323], [6.407, 1.164, 10.228], [0.813, 8.886, 5.777], [0.434, 10.019, 8.007], [3.547, 2.133, 8.243], [5.996, 8.719, 9.149], [3.287, 5.042, 8.611], [8.553, 10.352, 8.146], [9.481, 1.565, 10.263], [7.956, 2.899, 1.396], [5.223, 9.871, 6.143]], "Ta": [[5.081, 7.907, 5.886], [7.794, 0.953, 0.812], [2.059, 8.994, 7.305], [6.871, 6.89, 8.461], [10.137, 10.324, 9.775], [2.121, 6.814, 1.074], [1.806, 3.33, 1.404], [1.008, 2.634, 5.928], [9.756, 9.972, 6.364], [6.678, 10.155, 7.589], [4.393, 8.722, 10.289], [4.318, 1.185, 6.7], [8.062, 10.565, 3.807], [9.756, 3.536, 10.412], [4.531, 1.664, 9.813], [9.745, 6.053, 2.48], [6.494, 7.452, 2.479], [3.796, 1.877, 3.469], [10.645, 7.01, 5.725], [8.918, 4.255, 7.466]], "Ti": [[10.132, 6.778, 10.159], [4.022, 4.819, 6.718], [2.511, 0.123, 1.259], [1.336, 5.129, 8.225], [2.717, 5.492, 3.78], [4.332, 5.079, 10.112], [6.685, 2.671, 5.487], [6.637, 3.907, 2.65], [9.385, 2.651, 3.082]]}}, "run_times": ["melt and quench on the learned potential PET-MAD-S 1.6, 3 runs (97 atoms): 3,401 to 7,222 s each on 4 vCPUs (AMD EPYC, Intel Xeon).", "r²SCAN+rVV10 relaxation in VASP, 6 runs (97 atoms): 740 to 2,832 s each on 16 vCPUs (AMD EPYC, Intel Xeon).", "r²SCAN response to a field in VASP, 4 runs (97 atoms): 2,184 to 2,732 s each on 16 vCPUs (AMD EPYC).", "r²SCAN response to a field in VASP (again, by damped steps, as the Born charges had missed their sum rule) (97 atoms): 1,974 s on 16 vCPUs (Intel Xeon).", "r²SCAN+rVV10 force constants in VASP, 4 runs (97 atoms): 536 to 880 s each on 16 vCPUs (AMD EPYC, Intel Xeon).", "r²SCAN+rVV10 elastic constants in VASP, 5 runs (97 atoms): 942 to 1,656 s each on 16 vCPUs (AMD EPYC, Intel Xeon).", "HSE06 levels in VASP, 4 runs (97 atoms): 208 to 410 s each on 16 vCPUs (AMD EPYC, Intel Xeon).", "r²SCAN optical spectrum in VASP, 4 runs (97 atoms): 581 to 1,254 s each on 16 vCPUs (AMD EPYC).", "melt and quench on the learned potential PET-MAD-S 1.6 (with VASP's single points, to correct its pressure), 3 runs (97 atoms): 4,933 to 11,168 s each on 4 vCPUs (AMD EPYC).", "r²SCAN+rVV10 elastic constants in VASP, with no result: 1,312 s on 16 vCPUs (AMD EPYC)."]}